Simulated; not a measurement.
{"formula": "BaMg5As4", "space_group": "P-3m1", "property": "point defect", "of": {"defect": "Li on Mg's site", "site": ["Mg", "1b", 0, 0, 0.5]}, "method": {"name": "r²SCAN supercell at one k-point, searched from several starting structures in PBEsol, corrected for its size, and set against HSE06's band edges", "program": "VASP 6.6.1, with our DFT code for the band edges and the permittivity, and pydefect 0.10.1 for the correction", "known_error": "Twenty-four acceptors' levels were 0.26 eV from measured ones on average, and mostly too deep; formation energies were 0.5 eV off for Schottky and Frenkel pairs, nearly all in halides, and a like calculation of neutral oxygen vacancies was 0.8 eV off."}, "notes": ["Only the nearest neighbours are listed, so longer bonds may be left out.", "The remaining notes are on the crystal's structure and ground state.", "The gap in r²SCAN is typically 20 to 30% too narrow, by our tests."], "structure": {"cell": {"a": 4.373, "c": 14.499}, "sites": [["Ba", "1a", 0, 0, 0], ["Mg", "1b", 0, 0, 0.5], ["Mg", "2d", "1/3", "2/3", 0.2051], ["Mg", "2d", "1/3", "2/3", 0.6627], ["As", "2d", "1/3", "2/3", 0.3931], ["As", "2d", "1/3", "2/3", 0.8507]], "relaxed_in": "r²SCAN", "starting_structure": "a calculated one, made by putting other elements into a structure from the Materials Project or the Crystallography Open Database and relaxing it with the learned potential PET-OMat"}, "values": {"host_band_gap_eV": 1.38, "stable_charges": [0, -1], "transition_levels": [{"charges": "0/-1", "above_valence_band_eV": 0.01, "below_conduction_band_eV": 1.37, "kind": "shallow acceptor"}], "formation_energy_with_fermi_level_at_valence_band_top_eV": {"0": 0.75, "-1": 0.76}, "formation_energy_with_fermi_level_in_mid_gap_eV": 0.07, "growth_for_these_energies": {"favours_the_defect": "most", "chemical_potentials_from_elements_at_0_K_eV": {"Li": -1.34, "Mg": -1.28}, "in_equilibrium_with": ["the phases into which the crystal would decompose, in its place", "solid Mg₃As₂ from the Materials Project", "solid MgAs₄ from the Materials Project", "solid LiMgAs from the Materials Project"]}}, "ground_state": {"method": "r²SCAN", "program": "our DFT code", "energy_above_hull_meV_per_atom": 27, "magnetic_order": "none"}, "notes_on_the_results": {"notes": ["Charges from +1 to −1 were calculated, in a supercell of 70 atoms whose images lie 11.6 Å apart. There, at one mean-value k-point, away from Γ, VASP relaxed ten defect structures with PBEsol, and then, with r²SCAN, the best at each charge that the defect held. A relaxation stops, often at its first step in the second functional, once it is predicted to gain under 4 meV more in the first or 8 meV in the second, and that gain is counted. One that runs out of steps may have up to 50 meV left. The size correction (after Kumagai and Oba) uses a static permittivity of 19.5 to 19.7 by axis. Of three sites it is on the one that is lowest at a charge of −1, by 0.09 and 0.31 eV in PBEsol. Its other charges were started only there, and on another site its levels may differ.", "Aligned by the mean electrostatic potential, HSE06's valence-band top lies 0.22 eV below r²SCAN's, and its conduction-band bottom 0.05 eV above r²SCAN's, whose gap is 1.12 eV with the supercell's settings. Unless it is said below, a deep level stays put while those edges move, so its depth changes by that edge's shift.", "The level (0/−1) is shallow: no deeper state of its hole was found by a search that began in PBEsol, and a hydrogen-like model with a calculated band mass of 0.32 free-electron masses binds it by roughly 0.011 eV.", "At a charge of −1, it has 6 As at 2.99 to 3.05 Å and 6 Mg at 3.35 to 3.40 Å, where Mg had 6 As at 2.96 Å and 6 Mg at 3.46 Å.", "These energies put the crystal 27 meV per atom above its competing phases of other formulas, which is within the functional's error, so it is taken as level with them, which narrows the chemical potentials' range or fixes them.", "With the Fermi level less than 0.62 eV below the conduction-band bottom its energy is below zero, so it would form until it had pushed the Fermi level back."]}, "run_times": {"this_property": ["Our DFT code, r²SCAN single point (10 atoms, 54 k-points): 6 s on 4 vCPUs (AMD EPYC).", "Our DFT code, HSE06 single point with band energies (10 atoms, 72 k-points, bands at 1 k-point): 47 s on 16 vCPUs (AMD EPYC).", "Our DFT code, r²SCAN single point with band energies (10 atoms, 98 k-points, bands at 4 k-points): 7 s on 4 vCPUs (AMD EPYC).", "Our DFT code, r²SCAN DFPT Γ-point phonons, permittivity and Born charges with their ground state (10 atoms, 72 k-points, 300-point k-mesh for the density and further k-points of its own for the field's response): 47 s on 16 vCPUs (AMD EPYC).", "pydefect, finite-size charge corrections, 9 runs: 2 s each on 4 vCPUs (Intel Xeon), summing to 18 s.", "Its runs, timed or not, include those on the perfect crystal, and any on an element, but not those behind its hull of competing phases."]}}